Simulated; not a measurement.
{"fragment": "SiH2I2", "formula": "SiH2I2", "covered_by": "Ni*, 24 in the cell, or 22.9 a nm²", "face": "δ-Ni₂Si(100)", "about": "Part of a network of reactions for the thermal atomic layer deposition of Ni2Si on itself. The slab was cut from the crystal at rev-vdW-DF2's lattice (a = 5.016, b = 3.715, c = 7.040 Å), and is 6.9 Å thick, with its lowest 44% of atoms held and Ni outermost. In rev-vdW-DF2 it had the lowest surface energy, by only 1 to 3%, of 57 endings of 9 low-index faces that aren't polar, each in its smallest cell, at chemical potentials midway between those of the film's equilibria with its two neighbouring solids. In rev-vdW-DF2's tests of this slab with Cl, CO and an adatom, a finer k-mesh than the energies' moved an energy of adsorption by up to 0.007 eV (0.5%), a wider cell (where the site was the same) by 0.009 eV (0.7%), and more held layers by 0.07 eV (5.0%), where the percentages are of those energies' mean size. The film is taken to be this form of the crystal, though it may grow in another, or be amorphous.", "method": "Plane-wave PAW DFT in our DFT code. rev-vdW-DF2 made the structures and vibrations, from starts that learned potentials proposed, and r²SCAN+rVV10, optB88-vdW and RPBE are single points on those structures. optB88-vdW is close kin to rev-vdW-DF2, so their agreement shows little. RPBE has no dispersion, so it binds large fragments too weakly, to the slab and to each other. A star marks what is adsorbed. Energies are electronic, with no zero-point energy unless they say so. PET-MAD ran with D3 dispersion. The slab is Ni48Si24, with its lowest 32 atoms held, in a cell of 1.05 nm² by 27.5 Å, with a dipole correction. Its k-mesh is 2×2 shifted for structures and 3×3 for energies, which are extrapolated from a Gaussian smearing of 0.2 eV. Each energy had a search for lower electronic states. rev-vdW-DF2's also tested for a magnet, and the other methods have spin only where it found one. In a bond or a structure the slab's atoms are marked (s) and the layer's (l), and z is from the slab's highest atom under the layer alone. Atoms count as bonded within 1.22 times the sum of their covalent radii plus 0.1 Å, and hollows of different stacking aren't told apart. Wavenumbers are with the slab held still, so by the reduced mass the stretch of a bond to one of its atoms is too low, by up to about half where that atom is much the lighter. The layer is held still too, so the stretch of a heavy atom's bond to one of its light atoms can be several times too low. The layer serves as the surface. Its atoms stay near their places in the lowest arrangement found in which all touch the slab, and none of the slab's moves by over about 1.8 Å. Each energy is taken against that layer alone. Whatever the equation names is added to the whole layer. Whether such a layer would form, or last at a process's temperature, isn't tested here.", "the_layer_alone_in_rev-vdW-DF2": {"copies_by_their_bonds": {"Ni to 1 Ni": 8, "Ni to 3 Ni and 2 Si": 4, "Ni to 3 Ni": 4, "Ni to 1 Ni and 1 Si": 4, "Ni to 4 Ni and 1 Si": 4}, "contacts_of_bonding_length_between_copies": {"Ni–Ni": 72}}, "known_errors": ["Against 9 binding energies of H, O and small molecules on Ru, Rh and Ir, derived from measurements, the mean absolute error was 0.33 eV (29% of the mean size) in rev-vdW-DF2, 0.49 (43%) in r²SCAN+rVV10, 0.33 (29%) in optB88-vdW and 0.29 (25%) in RPBE. In rev-vdW-DF2, all of them were too strong. RPBE's error is mostly that of NH₃ and two alkanes, which it binds too weakly or not at all. In rev-vdW-DF2, 7 differences between them of over 0.2 eV (0.61 on average) were 25% off, and 100% had the right sign. So rev-vdW-DF2 missed our pass mark (0.2 eV and 25%, with differences under 50% off and 85% right in sign). Trends between faces are barely tested. No measured case had a halogen, a precursor or a large ligand, or was on Mo or a compound.", "That check is of clean faces. Among spectators only two values were checked, water's binding among O on Ru and CO's barrier to burning among O on Rh (with 0.44 of a layer, against the measured 0.5), and the mean absolute error was 0.18 eV (20% of the mean size) in rev-vdW-DF2, 0.33 (37%) in r²SCAN+rVV10, 0.18 (21%) in optB88-vdW and 0.27 (30%) in RPBE. These are too few for a pass.", "A lower arrangement may exist. A fragment that is no step's reactant has seldom had such a start.", "Of 161 random states and tops on covered faces, a search twice as long from another seed found one lower by over 0.1 eV for 29 (18%), by 1.12 eV at most, and only a higher one for 25. It found one for 1 of the 2 that had none.", "In 14 random cases with no spin in the narrower cells, VASP's r²SCAN+rVV10 gave the saddles' heights over their two ends within 0.008 eV of this program's on average (1.0% of their mean size), and 0.04 eV at worst."], "search": "The learned potential PET-MAD relaxed 112 starts, and then 64 changes to the lowest. The starts brought the free molecule down onto the layer, so a lower form may lie behind a barrier. Another learned potential relaxed the lowest again, with more starts. DFT relaxed 3 of the proposed structures.", "reaction": "SiH2I2(g) → SiH2I2*", "its_energy_eV": {"covered": {"rev-vdW-DF2": -1.6, "r²SCAN+rVV10": -1.64, "optB88-vdW": -1.6, "RPBE": -0.28, "range": "1.36 eV, 106% of their mean size (0.04 eV without RPBE)", "signs": "agree"}, "clean": {"rev-vdW-DF2": -2.64, "r²SCAN+rVV10": -2.85, "optB88-vdW": -2.52, "RPBE": -1.35}}, "rise_from_the_clean_face_eV": {"rev-vdW-DF2": 1.03, "r²SCAN+rVV10": 1.21, "optB88-vdW": 0.91, "RPBE": 1.07, "range": "0.30 eV, 28% of their mean size (0.30 eV without RPBE)", "signs": "agree"}, "in_rev-vdW-DF2": {"bonded": "I to 2 Ni (×2)", "bonded_on_the_clean_face": "I to 1 Ni; Si to 2 Ni; H to 1 Ni; I to 2 Ni", "bonds_to_the_slab_Å": {"I1–Ni(l)": [2.58, 2.59], "I5–Ni(l)": [2.58, 2.59]}, "own_bonds_Å": {"I1–Si2": 2.54, "Si2–H3": 1.49, "Si2–H4": 1.5, "Si2–I5": 2.54}, "bader_charge_e": 0.17, "bader_charges_e": {"I1": -0.28, "Si2": 1.95, "H3": -0.6, "H4": -0.62, "I5": -0.28}, "work_function_eV": {"the_layer_alone": 4.95, "with_it": 4.02}, "moment_of_the_cell_μB": {"the_layer_alone": 10.81, "with_it": 9.69}, "wavenumbers_cm-1": "25 38 39 54 75 89 95 240 293 395 538 628 826 2093 2147", "structure_Å": "I1 0.00 0.00 4.36; Si2 2.38 -0.55 5.05; H3 3.29 0.41 4.35; H4 2.45 -0.48 6.55; I5 3.06 -2.90 4.36; Ni(l) 0.76 0.40 1.92; Ni(l) -0.89 -1.34 2.35; Ni(l) 3.42 -2.12 1.92; Ni(l) 1.77 -3.86 2.35"}, "notes": ["SiH2I2* is bound differently on the clean face (I to 1 Ni; Si to 2 Ni; H to 1 Ni; I to 2 Ni), so the two faces' values are of unlike states."], "doubts": ["Some of these results are doubtful; see the notes after them."], "notes_on_the_results": {"doubts": ["SiH2I2* has a moment in r²SCAN+rVV10 that differs from rev-vdW-DF2's by over 2 μB, so that energy may include the slab's own magnetism.", "On PET-MAD 109 of 112 starts of SiH2I2* broke up, so it may split as it lands. Its state is only the lowest that stayed whole.", "In rev-vdW-DF2 2 of 5 starts of SiH2I2* on the clean face didn't stay as they were. The lowest of those became SiHI2* + H*, 0.02 eV below the given state, which may be short-lived.", "On PET-MAD 56 of 112 starts of SiH2I2* on the clean face broke up, so it may split as it lands. Its state is only the lowest that stayed whole.", "The layer alone has a moment in r²SCAN+rVV10 that differs from rev-vdW-DF2's by over 2 μB, so that energy may include the slab's own magnetism."]}, "run_times": ["a search for a fragment's layers with the learned potential PET-MAD (97 atoms): 2,556 s on 16 vCPUs (AMD EPYC).", "anneals by molecular dynamics, and relaxations with a learned potential, and not DFT (96 atoms): 114 s on one shared H100.", "relaxations with a learned potential, and not DFT, 2 runs (96 to 101 atoms): 1 to 12 s each on one shared H100.", "rev-vdW-DF2 relaxation of a slab in our DFT code, 7 runs (96 to 101 atoms): 242 to 895 s each on 16 vCPUs (AMD EPYC, Intel Xeon).", "rev-vdW-DF2 single point on a slab in our DFT code, with a search for lower electronic states, 3 runs (96 atoms): 281 to 377 s each on 16 vCPUs (AMD EPYC, Intel Xeon).", "a search for a fragment's poses with the learned potential PET-MAD (101 atoms): 1,587 s on 16 vCPUs (Intel Xeon).", "r²SCAN+rVV10 single point on a slab in our DFT code, with a search for lower electronic states (96 atoms): 3,176 s on 16 vCPUs (Intel Xeon).", "optB88-vdW single point on a slab in our DFT code, with a search for lower electronic states (96 atoms): 814 s on 16 vCPUs (Intel Xeon).", "RPBE single point on a slab in our DFT code, with a search for lower electronic states (96 atoms): 301 s on 16 vCPUs (Intel Xeon).", "rev-vdW-DF2 single point on a slab in our DFT code, with a search for lower electronic states, 2 runs (101 atoms): 166 to 204 s each on 32 vCPUs (AMD EPYC).", "rev-vdW-DF2 force constants of an adsorbate by finite differences in our DFT code (101 atoms): 945 s on 16 vCPUs (AMD EPYC).", "r²SCAN+rVV10 single point on a slab in our DFT code, with a search for lower electronic states (101 atoms): 1,422 s on 32 vCPUs (Intel Xeon).", "optB88-vdW single point on a slab in our DFT code, with a search for lower electronic states (101 atoms): 190 s on 32 vCPUs (AMD EPYC).", "RPBE single point on a slab in our DFT code, with a search for lower electronic states (101 atoms): 171 s on 32 vCPUs (AMD EPYC)."]}